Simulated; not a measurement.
{"formula": "LiNbO3", "space_group": "C2/c", "property": "band gap under pressure", "method": {"name": "r²SCAN, from cells of slightly less and more volume with the shape and atoms relaxed, at 0 K", "program": "dft", "known_error": "In our tests of r²SCAN on nine mostly stiff crystals without moments, the gap's dE/d ln V was on average 1.0 eV from the measured one and its dE/dP 7 meV per GPa, though a soft crystal's error per GPa can be many times that."}, "notes": ["The remaining notes are on the crystal's structure and ground state.", "In a wide-gap oxide of Ti, V, Nb, Ta, Mo or W, the gap in r²SCAN is typically 0 to 15% below the measured edge of absorption, by our tests."], "caution": "Some of these results are doubtful; see the notes after them.", "values": {"gap_slope_with_pressure_meV_per_GPa": 15.4, "gap_slope_with_log_volume_eV": -1.07, "least_direct_gap_slope_with_log_volume_eV": -0.64, "hydrostatic_bulk_modulus_GPa": 69.9}, "measured": ["Measured on LiNbO3 (R3c): bulk modulus 112 GPa.", "Measured on LiNbO3 (trigonal, R3c): bulk modulus 117.38 GPa (single crystal, 298 K, Hill average of single-crystal constants, adiabatic, ultrasonic pulse)."], "structure": {"cell": {"a": 5.592, "b": 8.769, "c": 9.816, "beta": 93.44}, "sites": [["Li", "4e", 0, 0.1309, 0.25], ["Li", "4e", 0, 0.7483, 0.25], ["Nb", "8f", 0.2508, 0.4268, 0.0136], ["O", "8f", 0.0616, 0.0455, 0.6172], ["O", "8f", 0.079, 0.4212, 0.6007], ["O", "8f", 0.194, 0.2493, 0.1245]], "relaxed_in": "r²SCAN", "starting_structure": "a calculated one from the Materials Project"}, "ground_state": {"method": "r²SCAN", "program": "dft", "energy_above_hull_meV_per_atom": 54, "band_gap_eV": 4.08, "magnetic_order": "none"}, "notes_on_the_results": {"notes": ["With 2% less and more volume (steps of 0.02 in ln V), and the shape and atoms relaxed, the pressure changes by +1.46 and −1.33 GPa, which is a bulk modulus of 69.9 GPa. Each 1% of volume changes a by 0.22%, b by 0.23% and c by 0.53%, and the angles too.", "The r²SCAN gap changes by +21 meV when squeezed and by −22 meV when stretched, so dE/d ln V is −1.07 eV and dE/dP is 15.4 meV per GPa.", "The least direct gap changes by +14 meV when squeezed and by −12 meV when stretched, so its dE/d ln V is −0.64 eV and its dE/dP is 9.2 meV per GPa.", "A slope of under 1 eV in the volume is within the method's error, so even its sign is unsure.", "The remaining notes are on the crystal's structure and ground state.", "The crystal lies 54 meV per atom above another structure of this formula, a measured one (COD 2101175) in space group R3c."]}, "run_times": {"this_property": ["r²SCAN relaxation in a fixed cell, 9 runs (20 atoms, 180 k-points): from 12 s (2 steps) to 28 s (7 steps) on 16 vCPUs, summing to 3.0 min.", "r²SCAN single point with band energies, 3 runs (20 atoms): from 6 s (45 k-points, bands at 61 k-points) to 13 s (42 k-points, bands at 55 k-points) on 16 vCPUs, summing to 26 s.", "Together these used 55 vCPU-minutes."]}}